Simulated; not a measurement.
{"formula": "Fe6NiGaN2", "space_group": "Fm-3m", "property": "magnetic ground state among collinear orders", "method": {"name": "r²SCAN", "program": "dft", "known_error": "On metals of V to Ni other than oxides and halides in our tests, it told rightly whether a magnet has a net moment or is an antiferromagnet in 82 of 96, made strong magnets' net moments 14% too large on average, and gave moments to 13 of 22 that have no magnetic order. Its competing phases and elements may have used any of our builds. Put on one zero, their energies agreed within 0.13 meV per atom in nine of ten, but about one magnetic run in fifty ended in another state."}, "notes": ["The moments are spins alone, and a site's is that within a sphere whose radius is about 0.4 of its atom's shortest bond.", "Moments that are too large can reverse the polarisation's sign, as they do in iron.", "In our tests r²SCAN made most magnetic metals' net moments too large, a few by over half. A weak moment can be several times too large, and even a large one may not be real."], "caution": "Some of these results are doubtful; see the notes after them.", "values": {"magnetic_order": "ferromagnetic", "kind_of_order_is_decided_in_this_method": true, "net_moment_μB_per_formula_unit": 15.39, "magnetisation_T": 1.66, "site_moments_μB": {"Fe": 2.35, "Ni": 0.85, "Ga": -0.16, "N": 0.04}, "spin_polarisation_at_fermi_level_percent": -82, "list_of_orders": [{"order": "parallel spins", "energy_meV_per_magnetic_atom": 0}, {"order": "spins opposed in half of the Fe–Fe pairs at 2.67 Å, half of the Fe–Ni pairs at 2.67 Å and all of the bridged Fe–Fe pairs at 3.78 Å (0.5 μB on Ni)", "energy_meV_per_magnetic_atom": 33}, {"order": "spins opposed in 2/3 of the Fe–Fe pairs at 2.67 Å, 1/3 of the Fe–Ni pairs at 2.67 Å and none of the bridged Fe–Fe pairs at 3.78 Å", "energy_meV_per_magnetic_atom": 50}]}, "structure": {"cell": {"a": 7.561}, "sites": [["Fe", "24d", 0, 0.25, 0.25], ["Ni", "4a", 0, 0, 0], ["Ga", "4b", 0.5, 0.5, 0.5], ["N", "8c", 0.25, 0.25, 0.25]], "relaxed_in": "r²SCAN", "starting_structure": "a calculated one, made by putting other elements into a structure from the Materials Project or the Crystallography Open Database and relaxing it with the learned potential PET-OMat"}, "ground_state": {"method": "r²SCAN", "program": "dft", "energy_above_hull_meV_per_atom": 147}, "notes_on_the_results": {"notes": ["By their coarse meshes of k-points, the list's energies can be several meV off.", "The polarisation is averaged over about 0.1 eV, and is negative since it favours the minority spin.", "The pairs that N bridges at over 140° are Fe–N–Fe at 3.78 Å (180°).", "This is the lowest state found from 16 collinear starts. The list's distances and energies, per Fe or Ni atom, are from rougher runs with fewer k-points, on the structure relaxed from parallel spins. With the two compared states relaxed and with the full k-points, the best other state (spins opposed in half of the Fe–Fe pairs at 2.67 Å and all of bridged Fe–Fe at 3.78 Å) lies 15.5 meV per Fe or Ni atom higher. The list leaves out further states, from +59 up.", "The best other state has relaxed into a structure that differs from the ground state's by a strain of up to 4.5%. A start with parallel spins that is relaxed from there reaches no clearly lower form."]}}